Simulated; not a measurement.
{"formula": "Cs2Rb3Br5", "space_group": "C2/m", "property": "point defect", "of": {"defect": "Ho on Rb's site", "site": ["Rb", "2a", 0, 0, 0]}, "method": {"name": "r²SCAN+rVV10 supercell at one k-point, searched from several starting structures in PBEsol, corrected for its size, and set against HSE06's band edges, with the 4f electrons of Ho held in the core, as many as Ho³⁺ has", "program": "VASP 6.6.1, with our DFT code for the band edges and the permittivity, and pydefect 0.10.1 for the correction", "known_error": "This sort of defect wasn't checked systematically, but donors' levels deeper than 0.1 eV were 0.4 eV from measured ones on average, and anion vacancies' 0.6 eV; any level at which the 4f shell of Ho gains or loses an electron is missing, and so is any charge that needs one; formation energies were 0.5 eV off for Schottky and Frenkel pairs, nearly all in halides, and a like calculation of neutral oxygen vacancies was 0.8 eV off."}, "notes": ["Charges from +2 to 0 were calculated, in a supercell of 50 atoms whose images lie 12.7 Å apart. There, at one mean-value k-point, away from Γ, VASP relaxed eleven defect structures with PBEsol, and then, with r²SCAN+rVV10, the best at each charge that the defect held. A relaxation stops, often at its first step in the second functional, once it is predicted to gain under 4 meV more in the first or 8 meV in the second, and that gain is counted. One that runs out of steps may have up to 50 meV left. The size correction (after Kumagai and Oba) uses a static permittivity of 4.7 to 5.9 by axis. Of two sites it is on the one that is lowest at a charge of +2, by 0.44 eV in PBEsol. Its other charges were started only there, and on another site its levels may differ.", "The 4f electrons of Ho are held in the core, so any band edge, level or trapping that they would bring is left out.", "The remaining notes are on the crystal's structure and ground state.", "The gap of a halide in r²SCAN+rVV10 is typically 25 to 35% too narrow, by our tests."], "caution": "Some of these results are doubtful; see the notes after them.", "structure": {"cell": {"a": 17.857, "b": 4.737, "c": 12.73, "beta": 126.7}, "sites": [["Cs", "4i", 0.17, 0, 0.7689], ["Rb", "2a", 0, 0, 0], ["Rb", "4i", 0.3864, 0, 0.6265], ["Br", "2d", 0, 0.5, 0.5], ["Br", "4i", 0.2076, 0, 0.3034], ["Br", "4i", 0.4027, 0, 0.0834]], "relaxed_in": "r²SCAN+rVV10", "starting_structure": "a calculated one from the Alexandria database"}, "values": {"host_band_gap_eV": 5.2, "stable_charges": [2, 1], "further_charges_may_be_stable": true, "transition_levels": [{"charges": "+2/+1", "above_valence_band_eV": null, "below_conduction_band_eV": null}], "formation_energy_with_fermi_level_at_valence_band_top_eV": {"+2": -6.96, "+1": null}, "formation_energy_with_fermi_level_in_mid_gap_eV": -1.76, "growth_for_these_energies": {"favours_the_defect": "most", "chemical_potentials_from_elements_at_0_K_eV": {"Ho": 0.0, "Rb": -0.91}, "in_equilibrium_with": ["the phases into which the crystal would decompose, in its place", "elemental Ho", "solid CsBr from the Materials Project", "solid RbBr from the Materials Project", "solid Cs₃HoBr₆ (structure by analogy)"]}, "unpaired_electrons_outside_4f_shells": {"+2": 0, "+1": 1}}, "ground_state": {"method": "r²SCAN+rVV10", "program": "our DFT code", "energy_above_hull_meV_per_atom": 54, "magnetic_order": "none"}, "notes_on_the_results": {"notes": ["Aligned by the mean electrostatic potential, HSE06's valence-band top lies 0.46 eV below r²SCAN+rVV10's, and its conduction-band bottom 0.27 eV above r²SCAN+rVV10's, whose gap is 4.47 eV with the supercell's settings. Unless it is said below, a deep level stays put while those edges move, so its depth changes by that edge's shift.", "It isn't known whether the defect can turn negative.", "At a charge of +2, it has 6 Br at 2.81 to 2.85 Å, where Rb had 6 Br at 3.40 to 3.46 Å. At a charge of +1 the defect has the localised electron. 88% of its orbital is on one Ho. The Ho's 6 bonds to Br, of 2.81 to 2.85 Å, lengthen by between 0.04 and 0.15 Å.", "These energies put the crystal 54 meV per atom above its competing phases of other formulas, so it is taken as level with them, which narrows the chemical potentials' range or fixes them.", "The following capture's numbers are only for information, and aren't settled, since the energy of one of its two charges isn't. At a charge of +1 the defect can capture a hole from the valence-band top, which frees 3.53 eV. The atoms then move, by 5.2 amu^½ Å in mass-weighted distance, and give 0.70 eV to phonons, so the emission peaks at 2.84 eV. Of that relaxation, 0.26 eV is the correction for the cell's size, mostly for the ions' polarisation beyond it. The motion and its forces are only those within the cell. By the forces that set off that motion, the phonons' mean energy is 14 meV, and so the Huang–Rhys factor is 48. That makes the band 0.24 eV wide at half its height in the cold, and 0.45 eV at 300 K. The two states' parabolas cross 2.9 eV up, which is the classical barrier to capture without light. Any error in HSE06's gap passes into these energies.", "At a charge of +1 the electron settles deeply on Ho, whose empty d levels r²SCAN may put far too low, so that charge's energy and levels aren't settled. Whether a charge more negative than +1 is stable isn't known, since that turns on an energy that this method can't give.", "These numbers aren't settled, and are only for information. With the Fermi level at the valence-band top, the formation energy came out at −3.42 eV at a charge of +1 and 1.56 eV or less at 0. A bound isn't a run's energy, but that of the next charge with a weakly bound carrier added. A localised carrier's energy is from an orbital of the distorted cell without it, and moves with its band edge from r²SCAN to HSE06. Counted from the valence-band top, the runs put the level (+2/+1) at 3.53 eV.", "Br₂ is taken as no richer than at 1000 K and 1 bar, and all else is at 0 K. With the Fermi level less than 3.48 eV above the valence-band top its energy is below zero, so it would form until it had pushed the Fermi level back. No growth is in equilibrium with so unstable a crystal. Its own atoms' chemical potentials are on average 0.05 eV higher than those that are used, and one element's may be many times that, which would shift the formation energies, but not the levels.", "Only the nearest neighbours are listed, so longer bonds may be left out. HSE06 often makes so wide a gap too narrow, by a few tenths of an eV or, in the widest, by over 2 eV, so levels may lie further from one edge or both than is given, and one just inside the true gap may be missed. The edges' error also passes into the formation energies of charged states, and of those with a shallow or localised carrier."]}, "run_times": {"this_property": ["Our DFT code, r²SCAN single point, 2 runs (10 atoms): 9 s (24 k-points) and 19 s (108 k-points) on 4 vCPUs (Intel Xeon).", "Our DFT code, r²SCAN single point with band energies (10 atoms, 24 k-points, bands at 74 k-points): 11 s on 16 vCPUs (Intel Xeon).", "Our DFT code, r²SCAN single point with band energies, 2 runs (10 atoms): 12 s (24 k-points, bands at 5 k-points) and 12 s (54 k-points, bands at 4 k-points) on 4 vCPUs (Intel Xeon).", "Our DFT code, HSE06 single point (10 atoms, 24 k-points): 62 s on 16 vCPUs (Intel Xeon).", "Our DFT code, r²SCAN DFPT Γ-point phonons, permittivity and Born charges with their ground state (10 atoms, 24 k-points, further k-points of its own for the field's response): 27 s on 16 vCPUs (Intel Xeon).", "pydefect, finite-size charge corrections, 13 runs: 2 to 3 s each on 4 vCPUs, summing to 32 s.", "Its runs, timed or not, include those on the perfect crystal, and any on an element, but not those behind its hull of competing phases."]}}